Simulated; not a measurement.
{"material": "amorphous Hf₈₅Si₁₅ oxynitride with 22% N", "nominal_atomic_percent": {"Hf": 30.34, "N": 14.15, "O": 50.16, "Si": 5.35}, "how_its_cells_were_made": "The learned potential PET-MAD-S 1.6 cooled 6 melts of about 99 atoms (starting temperature 4300 to 4500 K) at 95 to 290 K/ps, with its pressure corrected to DFT's, to 45% of their starting temperature, and then to 300 K in a few ps. VASP, in r²SCAN+rVV10 without spin, then relaxed each glass's atoms and volume at 0 K. Springs kept the hot anions from pairing. So fast a quench leaves more disorder than a real glass has, and the composition may really crystallise or unmix.", "cell": "Number 5 of 6. One cell's values scatter about the glass's.", "atoms_in_the_cell": {"Hf": 30, "N": 14, "O": 49, "Si": 5}, "structure": {"method": "A learned potential's quench, last relaxed in r²SCAN+rVV10 by our DFT code.", "cubic_cell_side_angstrom": 10.809, "positions_angstrom": {"Hf": [[8.22, 3.76, 9.89], [2.58, 8.81, 3.39], [0.84, 4.34, 1.01], [0.24, 9.91, 0.67], [5.04, 9.13, 0.84], [6.23, 0.73, 6.92], [6.15, 9.67, 3.99], [0.49, 8.88, 8.08], [1.97, 3.62, 6.31], [6.93, 3.54, 2.1], [5.31, 4.64, 7.72], [2.1, 5.59, 3.86], [2.96, 10.78, 6.16], [4.59, 5.34, 0.68], [10.02, 4.16, 3.79], [9.85, 1.22, 6.33], [2.63, 4.07, 9.38], [9.08, 1.06, 2.57], [3.07, 7.16, 6.69], [1.32, 1.57, 3.53], [5.35, 5.83, 4.11], [2.14, 7.68, 10.54], [4.15, 2.19, 1.02], [8.02, 0.36, 10.37], [10.24, 7.43, 3.33], [7.48, 3.47, 5.56], [3.4, 0.13, 9.42], [0.6, 1.38, 9.16], [9.16, 6.19, 6.6], [4.58, 2.38, 4.31]], "N": [[8.96, 10.15, 1.23], [8.97, 7.41, 1.48], [0.42, 5.6, 2.62], [7.88, 7.77, 6.91], [1.75, 10.64, 7.92], [6.06, 7.69, 4.75], [6.91, 5.37, 6.11], [3.5, 3.82, 7.53], [3.03, 4.1, 1.13], [1.52, 8.61, 1.66], [4.96, 6.69, 7.14], [9.63, 3.84, 6.07], [8.13, 2.16, 0.67], [0.33, 8.51, 9.98]], "O": [[9.89, 0.22, 9.64], [4.39, 0.2, 7.65], [3.63, 6.85, 3.57], [6.95, 0.53, 8.73], [0.98, 3.03, 10.22], [4.13, 7.29, 0.82], [3.44, 2.18, 9.81], [1.98, 5.67, 5.86], [1.22, 7.54, 4.25], [5.61, 3.48, 0.53], [7.17, 10.03, 5.89], [1.18, 3.63, 4.34], [9.18, 8.72, 4.57], [9.67, 10.03, 6.83], [1.76, 5.73, 10.39], [3.24, 8.84, 5.69], [8.55, 4.88, 2.38], [1.91, 10.52, 4.31], [5.65, 2.65, 6.22], [9.2, 5.07, 8.35], [3.12, 1.84, 2.76], [4.39, 9.56, 2.74], [7.59, 0.16, 3.45], [0.27, 0.44, 2.25], [10.25, 1.26, 4.48], [7.42, 5.33, 0.14], [6.17, 3.85, 4.05], [0.9, 4.36, 7.96], [2.77, 1.89, 5.39], [4.95, 0.37, 5.04], [6.81, 3.64, 8.59], [7.0, 9.18, 10.7], [2.2, 7.71, 8.32], [5.58, 2.0, 2.57], [3.76, 4.34, 4.45], [9.84, 4.93, 0.16], [10.79, 2.9, 2.27], [5.88, 5.48, 2.26], [0.7, 2.04, 7.1], [4.45, 5.16, 9.51], [6.68, 8.72, 2.22], [9.51, 6.04, 4.58], [3.64, 9.08, 10.07], [9.63, 2.63, 8.65], [1.64, 0.35, 10.59], [8.37, 2.83, 3.68], [10.63, 7.4, 6.94], [4.73, 0.29, 0.32], [7.98, 1.7, 6.44]], "Si": [[6.43, 7.07, 6.3], [7.98, 8.77, 1.22], [10.16, 3.89, 7.72], [8.73, 5.8, 1.03], [8.53, 9.08, 6.03]]}}, "density": {"method": "The volume that VASP's r²SCAN+rVV10 gave after the learned potential's quench.", "known_error": "It was 4% from the measured density (root mean square) in 45 oxide glasses and dense films.", "g_per_cm3": 8.51}, "thermal_conductivity": {"method": "Calculated by the harmonic theory of Allen and Feldman, in r²SCAN+rVV10 without spin, by our plane-wave PAW DFT code. That relaxed the cell's atoms again at its volume, to 0.003 eV/Å, and found its force constants by perturbation theory, at 500 eV and Γ. They were interpolated to 4×4×4 wavevectors, with the long-ranged forces of the Born charges. A mode's diffusivity sums its couplings to the others by the heat flux, and we gave that sum's delta function a Gaussian's standard deviation of 1.2 meV, which is four spacings of the lower half of the modes. The modes have Bose–Einstein statistics, and the structure is frozen at every temperature. Anharmonicity, the long free paths of sound waves, any electrons' heat and a film's interfaces are left out.", "known_error": "It usually reads low, and it failed its check on films. For about 55 bulk oxide glasses at room temperature, it gave a median 0.8 of the measured value, and 0.65 to 1.1 for eight in ten. About a quarter of those were measured as diffusivities, which we multiplied by our own heat capacities. For 19 oxide and nitride films the median was 0.8 too, but that range was 0.5 to 1.6, and it predicted the changes between one laboratory's films no better than assuming none. In–Zn and In–Ga–Zn oxides read 0.45 to 0.75, and no oxide of Hf or Zr could be checked. Other temperatures are nearly unchecked, and the cold values can be much lower still, as Si₃N₄'s was at 100 K.", "at_300_k_w_per_m_k": 0.73, "along_x_y_and_z_at_300_k_w_per_m_k": [0.721, 0.73, 0.74], "by_temperature_w_per_m_k": {"100 K": 0.368, "150 K": 0.496, "200 K": 0.597, "250 K": 0.673, "300 K": 0.73, "400 K": 0.805, "500 K": 0.847, "600 K": 0.874}}, "dielectric_response": {"method": "Perturbation theory in r²SCAN+rVV10 by our DFT code, on a shifted 2×2×2 mesh, with the ions' part from the harmonic modes at Γ. One soft mode can dominate that part in a cell.", "known_error": "These weren't themselves checked against measurements. In 356 oxide cells both constants were a median 2% above those of a method in VASP, whose static constant erred by about 25% against measured oxides. That one was 1.6 to 1.8 times too high for five of nine films with much La or Zr, and only 0.4 to 0.6 of the four highest measured constants, those of Nb₂O₅, SrTa₂O₆, LaLuO₃ and a bismuth borate.", "electronic_dielectric_constant": 4.57, "static_dielectric_constant": 16.4, "mean_born_charges_e": {"Hf": 4.83, "N": -2.89, "O": -2.47, "Si": 3.36}}, "notes_on_the_results": {"remarks": ["1 of the 6 melts showed Bragg peaks at first, and ended amorphous only when cooled again, faster."]}, "run_times": ["r²SCAN+rVV10 relaxation, perturbation theory with a field and Allen–Feldman sums in our DFT code (98 atoms): 867 s on 16 vCPUs (AMD EPYC)."]}